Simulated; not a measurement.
{"formula": "C20H20MnN2O8", "space_group": "P-1", "property": "band gap and magnetic moments under pressure", "method": {"name": "r²SCAN+rVV10, from cells of slightly less and more volume with the shape and atoms relaxed, at 0 K", "program": "dft", "known_error": "In our tests of r²SCAN on nine mostly stiff crystals without moments, the gap's dE/d ln V was on average 1.0 eV from the measured one and its dE/dP 7 meV per GPa, though a soft crystal's error per GPa can be many times that, and those tests say nothing of a magnet's slopes."}, "notes": ["Its molecules, chains or layers are only weakly bound to one another, so the modulus, and any slope per GPa, is rough.", "The remaining notes are on the crystal's structure and ground state.", "Without a U, the gap in r²SCAN+rVV10 of a compound with moments on an open d shell can be several times too narrow.", "r²SCAN+rVV10 can choose the wrong magnetic order, or give one to a crystal that really has none."], "caution": "The crystal's structure or ground state is in some doubt; see the notes after the results.", "structure": {"cell": {"a": 5.614, "b": 8.001, "c": 10.763, "alpha": 105.32, "beta": 96.96, "gamma": 98.8}, "sites": [["N", "2i", 0.0079, 0.2003, 0.1924], ["H", "2i", 0.1299, 0.7722, 0.3898], ["H", "2i", 0.1298, 0.9862, 0.6017], ["H", "2i", 0.2391, 0.5599, 0.2543], ["H", "2i", 0.265, 0.2445, 0.9419], ["H", "2i", 0.3107, 0.727, 0.8738], ["H", "2i", 0.3255, 0.5141, 0.6672], ["H", "2i", 0.3266, 0.1478, 0.2776], ["H", "2i", 0.3378, 0.3519, 0.4937], ["H", "2i", 0.3884, 0.5445, 0.117], ["H", "2i", 0.47, 0.1273, 0.9318], ["Mn", "1a", 0, 0, 0], ["C", "2i", 0.0026, 0.4382, 0.4359], ["C", "2i", 0.1302, 0.7159, 0.13], ["C", "2i", 0.1697, 0.706, 0.79], ["C", "2i", 0.1784, 0.5872, 0.6718], ["C", "2i", 0.1851, 0.2255, 0.2945], ["C", "2i", 0.1895, 0.3413, 0.4161], ["C", "2i", 0.2937, 0.8699, 0.4373], ["C", "2i", 0.292, 0.9909, 0.5565], ["C", "2i", 0.3229, 0.6354, 0.1945], ["C", "2i", 0.4957, 0.122, 0.6195], ["O", "2i", 0.0859, 0.3633, 0.8921], ["O", "2i", 0.209, 0.8574, 0.102], ["O", "2i", 0.3394, 0.1595, 0.9804], ["O", "2i", 0.4675, 0.2385, 0.7325]], "relaxed_in": "r²SCAN+rVV10", "starting_structure": "a measured one from the Crystallography Open Database"}, "values": {"gap_slope_with_pressure_meV_per_GPa": -128, "gap_slope_with_log_volume_eV": 2.48, "least_direct_gap_slope_with_log_volume_eV": 2.39, "log_moment_slope_with_log_volume": 0.0, "hydrostatic_bulk_modulus_GPa": 19.4}, "ground_state": {"method": "r²SCAN+rVV10", "program": "dft", "energy_above_hull_meV_per_atom": 194, "band_gap_eV": 0.73, "magnetic_order": "ferromagnetic", "kind_of_order_is_decided_in_this_method": false}, "notes_on_the_results": {"notes": ["With 2% less and more volume (steps of 0.02 in ln V), and the shape and atoms relaxed, in the same magnetic order, the pressure changes by +0.42 and −0.36 GPa, which is a bulk modulus of 19.4 GPa. Each 1% of volume changes a by 0.41%, b by 0.58% and c by 0.05%, and the angles too.", "The r²SCAN+rVV10 gap changes by −52 meV when squeezed and by +48 meV when stretched, so dE/d ln V is 2.48 eV and dE/dP is −127.7 meV per GPa.", "The least direct gap changes by −49 meV when squeezed and by +46 meV when stretched, so its dE/d ln V is 2.39 eV and its dE/dP is −122.8 meV per GPa.", "The integral of the spin density's size, which is 0.10 μB per atom, changes by +0.01% when squeezed and by −0.01% when stretched, so d ln m/d ln V is 0.00. The net moment doesn't change.", "The remaining notes are on the crystal's structure and ground state.", "Its volume ends 6% smaller than in the measured structure from which it began. The calculation leaves out thermal and zero-point expansion.", "The magnetic order is undecided, since the lowest states are too close to rank with confidence.", "The gap depends on the order: in r²SCAN+rVV10 and on the same k-points, another state, with opposed spins and no net moment, has a gap that is 0.07 eV wider."]}, "run_times": {"this_property": ["r²SCAN+rVV10 relaxation in a fixed cell, 11 runs (51 atoms, 96 k-points, spin-polarised): from 45 s (1 step) to 2.6 min (10 steps) on 16 vCPUs (AMD EPYC), summing to 20 min.", "r²SCAN+rVV10 single point with band energies, 3 runs (51 atoms, 96 k-points, spin-polarised): from 39 s (bands at 45 k-points) to 48 s (bands at 46 k-points) on 16 vCPUs (AMD EPYC), summing to 2.2 min.", "Together these used 5.9 vCPU-hours."]}}